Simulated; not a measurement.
{"formula": "Pt3CuZn2", "space_group": "P4/mmm", "property": "Bader charges", "method": {"name": "r²SCAN, with Bader's analysis of the density", "program": "our DFT code", "known_error": "In our tests on over 100 crystals, our DFT code's and VASP's mean charges of an element differed by 0.01 e in the median, and by about 0.3 e at most, in perchlorates, where our DFT code's match a calculation with all the electrons."}, "notes": ["Sites are numbered by element in the order of the structure's list, and are given only where an element's atoms differ by 0.05 e or more.", "A Bader charge is not an oxidation state: in a salt it's usually smaller, and in an alloy it also counts how the atoms share the space.", "Our own script averages the atoms' charges, and gives any maximum of the density on a bond between two like atoms of a non-metal or metalloid to those atoms.", "Electrons between the atoms, as in an electride, count as an atom's unless the density has a maximum there.", "The values leave out spin–orbit coupling."], "structure": {"cell": {"a": 2.837, "c": 10.365}, "sites": [["Pt", "1a", 0, 0, 0], ["Pt", "2g", 0, 0, 0.3352], ["Cu", "1d", 0.5, 0.5, 0.5], ["Zn", "2h", 0.5, 0.5, 0.1699]], "relaxed_in": "r²SCAN", "starting_structure": "a calculated one from the Alexandria database"}, "values": {"mean_charges_e": {"Pt": -0.58, "Cu": 0.4, "Zn": 0.67}, "charges_of_unlike_sites_e": {"Pt1": -0.65, "Pt2": -0.55}, "mean_basin_volumes_Å3": {"Pt": 17.8, "Cu": 10.2, "Zn": 10.0}}, "ground_state": {"method": "r²SCAN", "program": "our DFT code", "energy_above_hull_meV_per_atom": 7, "magnetic_order": "none"}, "run_times": {"this_property": ["Our DFT code, r²SCAN single point with Bader charges (6 atoms, 1,014 k-points): 34 s on 4 vCPUs (Intel Xeon)."]}}